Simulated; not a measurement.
{"formula": "Ti3Cu4In2", "space_group": "P-3m1", "property": "electric field gradients and quadrupole couplings", "method": {"name": "r²SCAN", "program": "dft", "known_error": "In our tests on 74 crystals, none a known magnet or with a U, 83 quadrupole couplings lay typically 10% from the measured ones, but small ones can be far off, and in four salts with nearly degenerate d orbitals Fe's Mössbauer splittings were mostly 1.6 to 3 times too large."}, "notes": ["The gradients are for atoms at rest. Vzz is the tensor's principal value of largest size. A coupling is the size of eQVzz/h, for the isotope's tabulated quadrupole moment Q (Stone, IAEA, INDC(NDS)-0833, 2021). A site's number counts its element's sites in the structure's order.", "Spin–orbit coupling is left out, which can move the gradients at and beside In. In our tests it moved some heavy elements' by next to nothing, and Bi's in Bi₂Se₃ by over half.", "The gradients are those of the magnetic state, whose order, uneven filling of the orbitals or slight distortion can give a site a gradient or an asymmetry that the structure's symmetry forbids. Where it makes a site's atoms differ, the largest is given. An NQR line leaves out the hyperfine field of that order, which would split it.", "The remaining notes are on the crystal's structure and ground state.", "r²SCAN can give a metal moments that are too large, or that the real one lacks, and can choose the wrong order."], "caution": "Some of these results are doubtful; see the notes after them.", "values": {"sites": {"Ti1": {"Vzz_1e21_V_per_m2": 1.35, "asymmetry": 0.0, "isotope": "49Ti", "quadrupole_coupling_size_MHz": 8.06, "highest_NQR_line_MHz": 1.73}, "Ti2": {"Vzz_1e21_V_per_m2": 0.7, "asymmetry": 0.0, "isotope": "49Ti", "quadrupole_coupling_size_MHz": 4.2, "highest_NQR_line_MHz": 0.901}, "Cu1": {"Vzz_1e21_V_per_m2": -1.98, "asymmetry": 0.0, "Vzz_axis": "along c (towards a neighbouring Cu)", "isotope": "63Cu", "quadrupole_coupling_size_MHz": 10.5, "highest_NQR_line_MHz": 5.27}, "Cu2": {"Vzz_1e21_V_per_m2": -0.86, "asymmetry": 0.0, "Vzz_axis": "along c (along its bonds to In and Ti)", "isotope": "63Cu", "quadrupole_coupling_size_MHz": 4.56, "highest_NQR_line_MHz": 2.28}, "In": {"Vzz_1e21_V_per_m2": -4.2, "asymmetry": 0.0, "isotope": "115In", "quadrupole_coupling_size_MHz": 78.4, "highest_NQR_line_MHz": 13.1}}}, "structure": {"cell": {"a": 4.385, "c": 8.247}, "sites": [["Ti", "1a", 0, 0, 0], ["Ti", "2d", "1/3", "2/3", 0.4245], ["Cu", "2c", 0, 0, 0.349], ["Cu", "2d", "1/3", "2/3", 0.0972], ["In", "2d", "1/3", "2/3", 0.7765]], "relaxed_in": "r²SCAN", "starting_structure": "a calculated one from the Alexandria database"}, "ground_state": {"method": "r²SCAN", "program": "dft", "energy_above_hull_meV_per_atom": 31, "magnetic_order": "ferromagnetic"}, "notes_on_the_results": {"notes": ["By Löwdin's projections, Cu1's d orbitals hold 9.70 electrons, and dxy + dx²−y² − (dxz + dyz)/2 − dz² is −0.02, with z along the axis of Vzz; Cu2's d orbitals hold 9.71 electrons, and dxy + dx²−y² − (dxz + dyz)/2 − dz² is −0.01, with z along the axis of Vzz. These counts move charge from anions to cations, so they compare only between sites with like neighbours, and to about 0.03 electron. A positive imbalance makes Vzz more positive, but uneven p orbitals, which aren't counted, often outweigh it.", "At Ti1, Ti2 and In, a coarser mesh of k-points may change the gradient by up to a quarter, or by 0.04 × 10²¹ V/m² where it is small."]}, "run_times": {"this_property": ["r²SCAN single point with electric field gradients, 2 runs (9 atoms, spin-polarised): 45 s (1,800 k-points) and 86 s (3,630 k-points) on 16 vCPUs (AMD EPYC).", "r²SCAN single point (9 atoms, 1,152 k-points, spin-polarised): 42 s on 16 vCPUs (AMD EPYC).", "Together these used 46 vCPU-minutes."]}}